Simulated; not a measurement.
{"formula": "Pd8Ga2Al", "space_group": "C2/m", "property": "relaxed structure and formation energy", "method": {"name": "r²SCAN", "program": "dft", "known_error": "On alloys and other crystals with few anions or none in our tests, it missed measured formation enthalpies by 0.05 eV per atom and volumes by 1.5% on average. Its competing phases and elements may have used any of our builds. Put on one zero, their energies agreed within 0.13 meV per atom in nine of ten, but about one magnetic run in fifty ended in another state."}, "notes": ["A learned potential took the relaxation's first steps, and DFT finished it. No distortion of lower symmetry was looked for, except any that an order of spins or orbitals brings, so the crystal may be unstable against one.", "The hull is built from a list of measured and predicted phases of these elements, in the same method. Most of those were relaxed by a learned potential and then loosely by DFT, which in a few left the potential's cell as it was.", "In our tests the cohesive energies of 22 transition metals missed by 0.4 eV per atom on average, and a compound carries its elements' errors in proportion.", "The states at the Fermi level are averaged over about 0.1 eV.", "A label such as Pd1 counts that element's sites, in the structure's order.", "The formation energy is relative to fcc Pd (ferromagnetic in r²SCAN, unlike the real metal; the moments lower that metal by about 10 meV per Pd atom), α-Ga and fcc Al.", "Our list of phases has no other structure of this formula, so none was compared."], "values": {"formation_energy_eV_per_atom": -0.556, "energy_above_hull_meV_per_atom": 44, "cohesive_energy_eV_per_atom": 4.38, "band_gap_eV": 0.0, "states_at_fermi_level_per_eV_per_atom": 0.36, "unenhanced_sommerfeld_coefficient_mJ_per_K2_per_mol_of_atoms": 0.84, "density_g_per_cm3": 10.43, "volume_Å3_per_atom": 14.73, "magnetic_order": "none", "dimensions_of_bonding": 3, "is_polar": false, "nearest_neighbours_Å": {"Pd–Ga": 2.46, "Pd–Al": 2.51}, "neighbours": {"Pd1": "3 Ga (2 at 2.59 and 1 at 3.05 Å), 1 Al at 2.71 Å and 8 Pd at 2.74 to 3.03 Å", "Pd2": "3 Ga (1 at 2.46 and 2 at 2.74 Å), 1 Al at 2.51 Å and 8 Pd at 2.74 to 2.89 Å [cuboctahedron]", "Pd3": "3 Ga (1 at 2.50 and 2 at 2.65 Å), 7 Pd at 2.75 to 2.93 Å and 2 Al at 3.07 Å", "Pd4": "1 Ga at 2.56 Å, 2 Al at 2.65 Å and 9 Pd at 2.76 to 3.03 Å", "Ga": "10 Pd at 2.46 to 3.05 Å", "Al": "12 Pd (8 at 2.51 to 2.71 and 4 at 3.07 Å) [distorted cuboctahedron]"}, "shortest_distances_of_other_pairs_Å": {"Ga–Ga": 3.4, "Ga–Al": 3.92}, "lowest_mixture_of_other_formulas": [{"formula": "Pd13Ga5", "space_group": "C2/m", "share_of_atoms": 0.654, "formation_energy_eV_per_atom": -0.558, "structure_is_from": "the Materials Project"}, {"formula": "Pd13Al5", "space_group": "C2/m", "share_of_atoms": 0.3, "formation_energy_eV_per_atom": -0.714, "structure_is_by_analogy": true}, {"formula": "Pd5Al", "space_group": "Pnma", "share_of_atoms": 0.045, "formation_energy_eV_per_atom": -0.463, "structure_is_from": "the Materials Project"}], "energy_above_that_mixture_meV_per_atom": 44}, "structure": {"cell": {"a": 13.739, "b": 4.089, "c": 6.076, "beta": 108.33}, "sites": [["Pd", "4i", 0.0987, 0, 0.4623], ["Pd", "4i", 0.1717, 0, 0.9366], ["Pd", "4i", 0.3335, 0, 0.761], ["Pd", "4i", 0.4667, 0, 0.2449], ["Ga", "4i", 0.2956, 0, 0.3309], ["Al", "2a", 0, 0, 0]], "relaxed_in": "r²SCAN", "before_relaxation": {"source": "a calculated one from the Alexandria database", "space_group": "C2/m", "cell": {"a": 13.85, "b": 4.137, "c": 6.133, "beta": 108.43}, "sites": [["Pd", "4i", 0.0988, 0, 0.4617], ["Pd", "4i", 0.1714, 0, 0.9368], ["Pd", "4i", 0.3336, 0, 0.7622], ["Pd", "4i", 0.4669, 0, 0.2448], ["Ga", "4i", 0.2955, 0, 0.3313], ["Al", "2a", 0, 0, 0]]}}, "notes_on_the_results": {"notes": ["No lower state came from starting with parallel spins."]}, "run_times": {"relaxation_and_ground_state": ["The learned potential PET-MAD, first guess at the structure, which DFT may not use (11 atoms): 11 s on 4 vCPUs (AMD EPYC).", "r²SCAN single point, 2 runs (11 atoms): 25 s (225 k-points, light settings) and 31 s (72 k-points, spin-polarised) on 4 vCPUs (Intel Xeon).", "r²SCAN single point, 3 runs (11 atoms): from 11 s to 15 s (both of those: 225 k-points, spin-polarised, light settings) on 16 vCPUs (Intel Xeon), summing to 41 s.", "r²SCAN relaxation (11 atoms, 243 k-points, 6 steps): 17 s on 16 vCPUs (Intel Xeon).", "r²SCAN single point with band energies (11 atoms, 315 k-points, bands at 404 k-points): 13 s on 16 vCPUs (AMD EPYC).", "Together these used 23 vCPU-minutes."]}}